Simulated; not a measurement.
{"formula": "LiWMoO3(PO4)2", "space_group": "Cm", "property": "refractive index and optical absorption", "method": {"name": "r²SCAN+U by independent particles, moved to HSE06's gap, without excitons, local fields, phonons or spin–orbit coupling", "program": "dft", "known_error": "We have no test on magnets, and in our tests on 54 other crystals with direct gaps over 1.2 eV, it missed the refractive index measured below the gap by 3% on average."}, "notes": ["In a magnet one shift for all transitions is crude, and those within an ion's own shell, which colour many such crystals, are missing. If p, d or f levels of W form a band edge, spin–orbit coupling mixes them, which can brighten a weak or forbidden transition, though not one that parity forbids, and can shrink the spread between polarisations.", "Spin–orbit coupling, which is left out, may change the gap and this spectrum.", "The onsets share the error of HSE06's gap. In our one test on a magnet of a 4d or 5d metal HSE06's gap was about 2 eV wider than the measured one, and in 44 magnetic insulators of 3d metals it missed by 0.7 eV on average.", "The remaining notes are on the crystal's structure and ground state.", "The gap in r²SCAN+U may be too narrow, but a U on Mo or W can also open a gap in a crystal that is really a metal.", "r²SCAN+U can choose the wrong magnetic order, or give one to a crystal that really has none.", "A U can give moments to a compound with one d electron that really has none, as it does the metal SrVO₃, and VO₂, whose ions really pair."], "caution": "Some of these results are doubtful; see the notes after them.", "structure": {"cell": {"a": 8.18, "b": 6.383, "c": 7.75, "beta": 102.42}, "sites": [["Li", "2a", 0, 0, 0], ["W", "2a", 0.3348, 0, 0.7672], ["Mo", "2a", 0.6448, 0, 0.208], ["P", "2a", 0.2361, 0, 0.3134], ["P", "2a", 0.7401, 0, 0.6527], ["O", "2a", 0.1539, 0, 0.845], ["O", "2a", 0.2264, 0, 0.51], ["O", "2a", 0.4158, 0, 0.2949], ["O", "2a", 0.4811, 0, 0.9752], ["O", "2a", 0.5596, 0, 0.6658], ["O", "2a", 0.7613, 0, 0.462], ["O", "2a", 0.8093, 0, 0.1097], ["O", "4b", 0.1334, 0.185, 0.2171], ["O", "4b", 0.3378, 0.3095, 0.7491]], "relaxed_in": "r²SCAN+U (U = 3 eV on W and 2.7 eV on Mo)", "starting_structure": "a calculated one from the Materials Project"}, "values": {"refractive_index_at_long_wavelengths": 2.0, "electronic_permittivity": 4.02, "refractive_index_at_589_nm": 2.12, "refractive_index_at_589_nm_by_polarisation": {"along b": 1.96, "at 24° from a": 2.15, "at 36° from c": 2.25}, "birefringence_at_long_wavelengths": 0.184, "birefringence_at_589_nm": 0.29, "abbe_number": null, "onset_of_direct_absorption_at_1_per_μm_eV": 2.7, "onset_above_band_gap_eV": 0.23, "onset_of_direct_absorption_at_10_per_μm_eV": 2.75, "direct_absorption_at_589_nm_per_μm": 0, "efficiency_of_an_ideal_solar_cell_0.5_μm_thick_by_direct_absorption_percent": 7.2}, "ground_state": {"method": "r²SCAN+U", "program": "dft", "energy_above_hull_meV_per_atom": 0, "magnetic_order": "antiferromagnetic"}, "notes_on_the_results": {"notes": ["Every transition is moved up by 0.06 eV, which makes the least direct gap 2.70 eV, as in HSE06. The band gap in HSE06 is 2.47 eV, and without phonons nothing is absorbed between the two.", "The transition across r²SCAN+U's least direct gap is weak: its Kane energy 2|p|²/m is 0.49 eV, as a mean over polarisations. The first transition at that point whose mean Kane energy is 1 eV or more lies 2.12 eV higher. But absorption is strong just above that gap, so the transition across the least direct gap doesn't describe the edge.", "Some polarisation reaches 1 per μm at 2.70 eV, and at 2.83 eV all of them do, a spread of 0.13 eV. The first polarisation lies at 33° from c and the last at 19° from a, 89° apart.", "Up to 10 eV, the mean ε₂, smoothed by 0.1 eV, has 5 peaks, of which the lowest in energy and the most prominent are 1.2 at 2.8 eV, 1.9 at 3.2 eV, 4.3 at 4.9 eV and 4.3 at 5.3 eV.", "The mean index rises by 0.1657 from 656 to 486 nm, for an Abbe number of 6.8, which doesn't count, since the crystal absorbs at or near those wavelengths.", "Sunlight (AM1.5G) offers 6.5 mA/cm² above the band gap of 2.47 eV, of which a film 500 nm thick on a mirror, with no reflection at its front, absorbs 3.6 by direct transitions. With only the radiative loss of a perfect absorber with that gap, a film's efficiency would be 7.2%.", "HSE06 can hold up moments and open a false gap in a compound of a 4d or 5d metal that is really a metal, as many ruthenates and molybdates are."]}, "run_times": {"this_property": ["HSE06 single point with band energies, 2 runs (32 atoms, 30 k-points, bands at 4 k-points, spin-polarised): 84 s to 3.0 min each on 16 vCPUs.", "PBEsol+U single point, 2 runs (32 atoms, 9 k-points, spin-polarised): 17 to 24 s each on 4 vCPUs (Intel Xeon).", "PBEsol+U search for the lowest filling of the orbitals (32 atoms, 9 k-points, spin-polarised, light settings): 66 s on 4 vCPUs (Intel Xeon 6975P-C).", "r²SCAN+U single point with independent-particle optics (32 atoms, 98 k-points, 216 bands, k·p interpolation between the k-points, spin-polarised): 2.8 min on 16 vCPUs (Intel Xeon).", "r²SCAN+U single point with independent-particle optics (32 atoms, 98 k-points, 1 k-point for the optics, 69 empty bands, spin-polarised): 55 s on 16 vCPUs (AMD EPYC).", "Together these used 2.3 vCPU-hours."]}}